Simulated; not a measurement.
{"formula": "Pb5Bi2Se2S6", "space_group": "P-3m1", "property": "relaxed structure and formation energy", "method": {"name": "r²SCAN+rVV10", "program": "dft", "known_error": "On layered crystals in our tests, it missed measured formation enthalpies by 0.08 eV per atom and volumes by 1.9% on average. Its competing phases and elements may have used any of our builds. Put on one zero, their energies agreed within 0.13 meV per atom in nine of ten, but about one magnetic run in fifty ended in another state."}, "notes": ["The values with spin–orbit coupling rest on a further run, with no atom moved. All the others leave it out. In our tests on four compounds of Pb, formation energies lay 0.12 eV per atom below measured enthalpies on average without the coupling, and 0.03 below with it.", "The hull is built from a list of measured and predicted phases of these elements, in the same method. Most of those were relaxed by a learned potential and then loosely by DFT, which in a few left the potential's cell as it was.", "Without spin–orbit coupling, which lowers free atoms of Tl, Pb, Bi and Po, the cohesive energy is too high.", "A label such as Pb1 counts that element's sites, in the structure's order.", "The formation energy is relative to fcc Pb, rhombohedral Bi, trigonal Se and orthorhombic S₈.", "Our list of phases has no other structure of this formula, so none was compared.", "Its two gaps alone don't show whether spin–orbit coupling has inverted the bands.", "Without spin–orbit coupling, the gap in r²SCAN+rVV10 of a compound of Pb, Bi or Po can be far wider than the real one, as it is in PbTe and Bi₂Te₃.", "With spin–orbit coupling a gap in r²SCAN+rVV10 is usually too narrow, unless the bands are inverted, so it needn't be nearer the real one than the gap without."], "caution": "Some of these results are doubtful; see the notes after them.", "structure": {"cell": {"a": 4.162, "c": 26.801}, "sites": [["Pb", "1a", 0, 0, 0], ["Pb", "2d", "1/3", "2/3", 0.1294], ["Pb", "2d", "1/3", "2/3", 0.741], ["Bi", "2c", 0, 0, 0.3906], ["Se", "2d", "1/3", "2/3", 0.5521], ["S", "2c", 0, 0, 0.194], ["S", "2d", "1/3", "2/3", 0.3233], ["S", "2d", "1/3", "2/3", 0.9353]], "relaxed_in": "r²SCAN+rVV10", "before_relaxation": {"source": "a guess, made by putting other elements into another crystal's structure, and relaxing or resizing it with learned potentials", "space_group": "P-3m1", "cell": {"a": 4.189, "c": 27.485}, "sites": [["Pb", "1a", 0, 0, 0], ["Pb", "2d", "1/3", "2/3", 0.1276], ["Pb", "2d", "1/3", "2/3", 0.7453], ["Bi", "2c", 0, 0, 0.3836], ["Se", "2d", "1/3", "2/3", 0.5605], ["S", "2c", 0, 0, 0.1904], ["S", "2d", "1/3", "2/3", 0.3174], ["S", "2d", "1/3", "2/3", 0.9365]]}}, "values": {"formation_energy_eV_per_atom": -0.595, "energy_above_hull_meV_per_atom": 4, "cohesive_energy_eV_per_atom": 3.56, "band_gap_eV": 0.62, "gap_is_direct": true, "least_direct_gap_eV": 0.62, "density_g_per_cm3": 7.45, "volume_Å3_per_atom": 26.8, "magnetic_order": "none", "formation_energy_with_spin_orbit_eV_per_atom": -0.481, "band_gap_with_spin_orbit_eV": 0.15, "least_direct_gap_with_spin_orbit_eV": 0.15, "dimensions_of_bonding": 2, "is_polar": false, "nearest_neighbours_Å": {"Bi–Se": 2.85, "Pb–S": 2.96}, "neighbours": {"Pb1, Pb2 and Pb3": "6 S at 2.96 to 2.97 Å [PbS₆ octahedron]", "Bi": "3 Se at 2.85 Å and 3 S at 3.01 Å", "Se": "3 Bi at 2.85 Å", "S1 and S3": "6 Pb at 2.96 to 2.97 Å", "S2": "3 Pb at 2.96 Å and 3 Bi at 3.01 Å"}, "lowest_mixture_of_other_formulas": [{"formula": "PbBi2S4", "space_group": "Pnma", "share_of_atoms": 0.467, "formation_energy_eV_per_atom": -0.519, "structure_is_from": "the Materials Project"}, {"formula": "PbS", "space_group": "Fm-3m", "share_of_atoms": 0.267, "formation_energy_eV_per_atom": -0.671, "structure_is_from": "the Materials Project"}, {"formula": "PbSe", "space_group": "Fm-3m", "share_of_atoms": 0.267, "formation_energy_eV_per_atom": -0.669, "structure_is_from": "the Materials Project"}], "energy_above_that_mixture_meV_per_atom": 4}, "notes_on_the_results": {"notes": ["DFT reaches this structure both by itself and after a learned potential has taken the relaxation's first steps. No distortion of lower symmetry was looked for, except any that an order of spins or orbitals brings, so the crystal may be unstable against one.", "With a gap as narrow as this crystal's, r²SCAN+rVV10 can put the wrong valley lowest, as it does in Ge.", "Through their 6 S, Pb1 and Pb2 each share edges with 12 Pb, and corners with 6 Pb (Pb–S–Pb 180°). Through its 6 S, Pb3 shares edges with 9 Pb and 3 Bi, and corners with 3 Pb (Pb–S–Pb 180°) and 3 Bi. Through its 3 Se and 3 S, Bi shares edges with 3 Pb and 6 Bi, and corners with 3 Pb.", "The strongest bonds, judged by their lengths, form layers, and the shortest contact between those is Se–Se at 3.69 Å.", "No moments survive from a start with parallel spins.", "The band gap is direct, at A."]}, "run_times": {"relaxation_and_ground_state": ["The learned potential PET-MAD, first guess at the structure, which DFT may not use (15 atoms): 13 s on 4 vCPUs (AMD EPYC).", "r²SCAN+rVV10 single point, 3 runs (15 atoms, 36 k-points): from 7 s to 17 s (spin-polarised) on 4 vCPUs (Intel Xeon), summing to 36 s.", "r²SCAN+rVV10 relaxation, 3 runs (15 atoms): from 5 s (36 k-points, 6 steps) to 8 s (98 k-points, 6 steps) on 16 vCPUs (AMD EPYC), summing to 20 s.", "r²SCAN+rVV10 single point with band energies, 2 runs (15 atoms, 144 k-points): 6 s (bands at 52 k-points) and 7 s (bands at 4 k-points) on 16 vCPUs.", "r²SCAN+rVV10+SOC single point with band energies, 2 runs (15 atoms, 36 k-points): 7 s (with a search for the band edges over many further k-points) and 14 s (bands at 7 k-points) on 16 vCPUs.", "Together these used 18 vCPU-minutes."]}}